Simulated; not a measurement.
{"formula": "RbMgF3", "space_group": "Pm-3m", "property": "Seebeck coefficient against doping and temperature", "of": {"carriers": "electrons"}, "method": {"name": "Boltzmann equation at a constant relaxation time, on r²SCAN's bands with spin–orbit coupling", "program": "The DFT code and BoltzTraP2 26.3.1", "known_error": "In our only tests with gaps over 1 eV in r²SCAN, on three oxides and TiCoSb, whose gaps reach 2.2 eV, it fell short of all 14 measured coefficients, typically by a third."}, "notes": ["BoltzTraP2 interpolated the bands from 55 k-points that symmetry leaves distinct, and misses further points near the edges by about 1 meV.", "Each mass is that of one parabolic band with as many electrons and the same conductivity or Seebeck coefficient.", "While one sign of carrier conducts, the coefficient depends on how the relaxation time changes with energy, and not on its length. The second set of values has scattering in proportion to the density of states, which in doped crystals missed measurements by more, nearly always falling short, and sometimes had the wrong sign.", "The highest power factor is sought among the dopings of 10¹⁷ to 10²¹ per cm³ that give the coefficient the carriers' own sign, and leave the Fermi level within 0.5 eV of the gap.", "Doping only moves the Fermi level in the static crystal's bands, which is crude at 10²¹ per cm³. Phonon drag and polarons are left out, and whether the crystal can be so doped or so heated isn't calculated.", "The remaining notes are on the crystal's structure and ground state.", "The gap of a halide in r²SCAN is typically 25 to 35% too narrow, by our tests."], "caution": "Some of these results are doubtful; see the notes after them.", "values": {"net_doping_per_cm3": [1e+18, 1e+19, 1e+20, 1e+21], "seebeck_coefficient_microvolt_per_K": {"300 K": [-398, -208, -65, null], "600 K": [-488, -292, -119, null], "900 K": [-541, -344, -161, null]}, "seebeck_coefficient_with_scattering_by_density_of_states_microvolt_per_K": {"300 K": [-350, -166, -43, null], "600 K": [-441, -247, -85, null], "900 K": [-493, -297, -121, null]}, "conductivity_over_relaxation_time_1e18_per_ohm_m_s": {"300 K": [0.059, 0.58, 5.7, null], "600 K": [0.058, 0.57, 5.6, null], "900 K": [0.057, 0.56, 5.5, null]}, "fermi_level_above_the_conduction_band_bottom_eV": {"300 K": [-0.05, 0.02, 0.16, null], "600 K": [-0.16, -0.04, 0.15, null], "900 K": [-0.29, -0.11, 0.12, null]}, "conductivity_mass_in_electron_masses": {"300 K": [0.48, 0.48, 0.5, null], "600 K": [0.49, 0.49, 0.5, null], "900 K": [0.5, 0.5, 0.51, null]}, "seebeck_mass_in_electron_masses": {"300 K": [0.48, 0.48, 0.48, null], "600 K": [0.48, 0.48, 0.48, null], "900 K": [0.48, 0.48, 0.49, null]}, "highest_power_factor_over_relaxation_time_1e10_W_per_m_K2_s": {"300 K": 2.9, "600 K": 8.1, "900 K": 15}, "doping_at_that_power_factor_per_cm3": {"300 K": 3e+19, "600 K": 8e+19, "900 K": 2e+20}, "seebeck_coefficient_at_that_power_factor_microvolt_per_K": {"300 K": -130, "600 K": -132, "900 K": -132}, "gap_of_these_bands_eV": 8.31}, "structure": {"cell": {"a": 4.06}, "sites": [["Rb", "1a", 0, 0, 0], ["Mg", "1b", 0.5, 0.5, 0.5], ["F", "3c", 0, 0.5, 0.5]], "relaxed_in": "r²SCAN", "starting_structure": "a calculated one from the Materials Project"}, "ground_state": {"method": "r²SCAN", "program": "dft", "energy_above_hull_meV_per_atom": 0, "magnetic_order": "none"}, "notes_on_the_results": {"notes": ["The bands have a gap of 8.31 eV, against a gap of 8.32 eV without spin–orbit coupling.", "Within 0.3 eV of their bottom, the conduction bands have minima at Γ (one valley).", "A null Seebeck coefficient at one doping is where the Fermi level would lie over 0.5 eV beyond the gap, which wasn't calculated."]}, "run_times": {"this_property": ["r²SCAN+SOC single point with band energies, 3 runs (5 atoms, 128 k-points): from 8 s (bands at 3 k-points) to 12 s (bands at 57 k-points) on 4 vCPUs (Intel Xeon), summing to 30 s.", "BoltzTraP2, band interpolation and Boltzmann transport (5 atoms, 9 bands, 55 irreducible k-points): 8 s on 4 vCPUs (AMD EPYC).", "BoltzTraP2, band interpolation and search for valleys (5 atoms, 9 bands, 55 irreducible k-points): 4 s on 4 vCPUs (AMD EPYC).", "Together these used 2.8 vCPU-minutes."]}}